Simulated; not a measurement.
{"formula": "ScVFe4", "space_group": "F-43m", "property": "magnetic ground state among collinear orders", "method": {"name": "r²SCAN", "program": "dft", "known_error": "On metals of V to Ni other than oxides and halides in our tests, it told rightly whether a magnet has a net moment or is an antiferromagnet in 82 of 96, made strong magnets' net moments 14% too large on average, and gave moments to 13 of 22 that have no magnetic order. Its competing phases and elements may have used any of our builds. Put on one zero, their energies agreed within 0.13 meV per atom in nine of ten, but about one magnetic run in fifty ended in another state."}, "notes": ["The moments are spins alone, and a site's is that within a sphere whose radius is about 0.4 of its atom's shortest bond.", "Moments that are too large can reverse the polarisation's sign, as they do in iron.", "r²SCAN puts the magnetic metals Cr, Fe and Co too low in energy beside many of their compounds, so one that has been made can seem unstable, most of all where that element is among its competing phases.", "In our tests r²SCAN made most magnetic metals' net moments too large, a few by over half. A weak moment can be several times too large, and even a large one may not be real."], "caution": "Some of these results are doubtful; see the notes after them.", "values": {"magnetic_order": "ferrimagnetic", "kind_of_order_is_decided_in_this_method": true, "net_moment_μB_per_formula_unit": 6.19, "magnetisation_T": 0.87, "site_moments_μB": {"Sc": -0.46, "V": -2.45, "Fe": 2.55}, "spin_polarisation_at_fermi_level_percent": -41, "list_of_orders": [{"order": "the ground state's order (spins opposed in none of the Fe–Fe pairs at 2.44 Å and all of the Fe–V pairs at 2.87 Å)", "energy_meV_per_magnetic_atom": 0}, {"order": "spins opposed in 1/4 of the Fe–Fe pairs at 2.44 Å and 3/4 of the Fe–V pairs at 2.87 Å", "energy_meV_per_magnetic_atom": 171}, {"order": "spins opposed in 1/3 of the Fe–Fe pairs at 2.44 Å and 2/3 of the Fe–V pairs at 2.87 Å", "energy_meV_per_magnetic_atom": 207}]}, "structure": {"cell": {"a": 6.915}, "sites": [["Sc", "4a", 0, 0, 0], ["V", "4c", 0.25, 0.25, 0.25], ["Fe", "16e", 0.6248, 0.6248, 0.6248]], "relaxed_in": "r²SCAN", "starting_structure": "a calculated one from the Alexandria database"}, "ground_state": {"method": "r²SCAN", "program": "dft", "energy_above_hull_meV_per_atom": 51}, "notes_on_the_results": {"notes": ["By their coarse meshes of k-points, the list's energies can be several meV off.", "The polarisation is averaged over about 0.1 eV, and is negative since it favours the minority spin.", "Spins are parallel out to 2.44 Å, and opposed in all of the Fe–V pairs at 2.87 Å.", "This is the lowest state found from 13 collinear starts. The list's distances and energies, per V or Fe atom, are from rougher runs with fewer k-points, on the structure relaxed from parallel spins. Some spins of a parallel start turned over by themselves, so there is no relaxed parallel state to compare with. The list leaves out further states, from +248 up."]}}